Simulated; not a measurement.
{"formula": "MnPd3O8", "space_group": "R-3m", "property": "altermagnetism and spin splitting", "method": {"name": "r²SCAN", "program": "dft", "known_error": "Its classing of a given order agreed with a second analysis for all 137 antiferromagnets in our tests, so it is as sure as the calculated order and structure."}, "notes": ["In the calculated order, spins are opposed in all of the Mn–Mn pairs at 5.86 Å and in none at 6.06 Å. The real crystal's pattern can be another.", "The remaining notes are on the crystal's structure and ground state.", "r²SCAN can choose the wrong magnetic order, or give one to a crystal that really has none."], "caution": "The crystal's structure or ground state is in some doubt; see the notes after the results.", "values": {"is_altermagnet": false, "largest_spin_moment_within_a_sphere_μB": 2.53}, "structure": {"cell": {"a": 6.061, "c": 14.107}, "sites": [["Mn", "3a", 0, 0, 0], ["Pd", "9d", 0.5, 0, 0.5], ["O", "6c", 0, 0, 0.2365], ["O", "18h", 0.1422, 0.8578, 0.0836]], "relaxed_in": "r²SCAN", "starting_structure": "a calculated one, made by putting other elements into a structure from the Materials Project or the Crystallography Open Database and relaxing it with the learned potential PET-OMat"}, "ground_state": {"method": "r²SCAN", "program": "dft", "energy_above_hull_meV_per_atom": 45, "magnetic_order": "antiferromagnetic"}, "notes_on_the_results": {"notes": ["It isn't an altermagnet, since a translation takes one spin's atoms to the other's, which makes the two spins' bands the same at every k-point. None of the orders that were searched is one.", "The remaining notes are on the crystal's structure and ground state.", "Without a U, the gap in r²SCAN of a compound with moments on an open d shell can be several times too narrow."]}}